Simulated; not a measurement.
{"formula": "La2Pt4Ga3", "space_group": "Cmce", "property": "electric field gradients and quadrupole couplings", "method": {"name": "r²SCAN", "program": "dft", "known_error": "These runs use's own PAW data, which differ from the ground state's."}, "notes": ["The gradients are for atoms at rest. Vzz is the tensor's principal value of largest size. A coupling is the size of eQVzz/h, for the isotope's tabulated quadrupole moment Q (Stone, IAEA, INDC(NDS)-0833, 2021). A site's number counts its element's sites in the structure's order.", "Spin–orbit coupling is left out, which can move the gradients at and beside Pt. In our tests it moved some heavy elements' by next to nothing, and Bi's in Bi₂Se₃ by over half."], "caution": "Some of these results are doubtful; see the notes after them.", "values": {"sites": {"La": {"Vzz_1e21_V_per_m2": 3.51, "asymmetry": 0.7, "isotope": "139La", "quadrupole_coupling_size_MHz": 17.5, "highest_NQR_line_MHz": 3.56}, "Pt1": {"Vzz_1e21_V_per_m2": 24.8, "asymmetry": 0.04, "Vzz_axis": "at 66° to its shortest bond (to Ga)"}, "Pt2": {"Vzz_1e21_V_per_m2": -9.27, "asymmetry": 0.51, "Vzz_axis": "at 35° to its shortest bond (to Ga)"}, "Ga1": {"Vzz_1e21_V_per_m2": 8.66, "asymmetry": 0.4, "isotope": "69Ga", "quadrupole_coupling_size_MHz": 35.8, "highest_NQR_line_MHz": 18.4}, "Ga2": {"Vzz_1e21_V_per_m2": 5.55, "asymmetry": 0.38, "isotope": "69Ga", "quadrupole_coupling_size_MHz": 23.0, "highest_NQR_line_MHz": 11.7}}}, "structure": {"cell": {"a": 5.748, "b": 15.858, "c": 7.549}, "sites": [["La", "8f", 0, 0.1085, 0.4098], ["Pt", "8e", 0.25, 0.4369, 0.25], ["Pt", "8f", 0, 0.1831, 0.0231], ["Ga", "4a", 0, 0, 0], ["Ga", "8e", 0.25, 0.2714, 0.25]], "relaxed_in": "r²SCAN", "starting_structure": "a calculated one from the Alexandria database"}, "ground_state": {"method": "r²SCAN", "program": "dft", "energy_above_hull_meV_per_atom": 46, "magnetic_order": "none"}, "notes_on_the_results": {"notes": ["By Löwdin's projections in the DFT code, Pt1's d orbitals hold 8.99 electrons, and dxy + dx²−y² − (dxz + dyz)/2 − dz² is −0.01, with z along the axis of Vzz; Pt2's d orbitals hold 8.97 electrons, and dxy + dx²−y² − (dxz + dyz)/2 − dz² is +0.09, with z along the axis of Vzz. These counts move charge from anions to cations, so they compare only between sites with like neighbours, and to about 0.03 electron. A positive imbalance makes Vzz more positive, but uneven p orbitals, which aren't counted, often outweigh it.", "The gradient at Pt1 and Pt2 is what is left of large parts that cancel.", "At La, Ga1 and Ga2, a coarser mesh of k-points may change the gradient by up to a quarter, or by 0.04 × 10²¹ V/m² where it is small.", "We haven't compared a gradient at Pt1 and Pt2 with measurement, so the known error doesn't cover it."]}, "run_times": {"this_property": ["r²SCAN single point with electric field gradients (18 atoms, 576 k-points): 3.9 min on 4 vCPUs (Intel Xeon).", "r²SCAN single point with electric field gradients on a coarser k-mesh as a check (18 atoms, 320 k-points): 2.3 min on 4 vCPUs (Intel Xeon).", "r²SCAN single point (18 atoms, 320 k-points): 51 s on 16 vCPUs (Intel Xeon).", "Together these used 38 vCPU-minutes."]}}